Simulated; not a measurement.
{"formula": "Zn3In2S6", "space_group": "P3m1", "property": "the gap in a hybrid that is tuned to an exact condition in this crystal", "method": {"name": "an optimally tuned hybrid, starting from the crystal as relaxed in r²SCAN+rVV10", "program": "Our DFT code; Quantum ESPRESSO 7.5 and the patched development version 8.0dev_s227 for the tuning; Wannier90 4.0.3", "run_in": "an optimally tuned hybrid with spin–orbit coupling", "in_general": "It is a PBE-based variant of Wing et al.'s hybrid (arXiv:2012.03278). Exact exchange has a share 1/ε∞ at long range. At short range it is tuned until removing an electron from a valence Wannier function costs its level's depth. Elements beyond Ni bring spin–orbit coupling. On 16 simple solids' measured cells, ours missed measured gaps by 0.13 eV on average, 0.4 at worst, allowing for omitted zero-point motion. Quantum ESPRESSO gives the energies, Wannier90 the function, pydefect the images' term and our DFT code the bands. Our own scripts find the share and the function's level and spread, and take spin–orbit coupling and off-mesh edges from a simpler hybrid.", "caveats": ["With r²SCAN's permittivity in place of a hybrid's, this version's gaps lay 0.1 eV under the published method's on average in 16 solids, and 0.3 eV under at most."]}, "notes": ["The crystal as relaxed in r²SCAN+rVV10 was calculated, with no atom moved, in a hybrid based on PBE whose share of exact exchange changes smoothly with the distance between electrons, from one value to another, and is half-way at 1.3 Å. That distance, set by a range parameter of 0.2 per bohr, is held fixed. Quantum ESPRESSO and Wannier90 tuned the share, and our DFT code gave the bands."], "structure": {"cell": {"a": 3.859, "c": 18.157}, "sites": [["Zn", "1a", 0, 0, 0], ["Zn", "1a", 0, 0, 0.4221], ["Zn", "1b", "1/3", "2/3", 0.5892], ["In", "1b", "1/3", "2/3", 0.1845], ["In", "1c", "2/3", "1/3", 0.7957], ["S", "1a", 0, 0, 0.2401], ["S", "1a", 0, 0, 0.556], ["S", "1a", 0, 0, 0.8764], ["S", "1b", "1/3", "2/3", 0.0461], ["S", "1b", "1/3", "2/3", 0.3847], ["S", "1b", "1/3", "2/3", 0.7232]], "relaxed_in": "r²SCAN+rVV10", "starting_structure": "a calculated one from the Materials Project"}, "values": {"band_gap_by_the_optimally_tuned_hybrid_in_eV": 1.08, "excess_of_the_least_direct_gap_over_the_band_gap_by_the_optimally_tuned_hybrid_in_eV": 0, "tuned_share_of_exact_exchange_at_short_range_in_%": 30.4, "spread_of_the_Wannier_function_that_it's_tuned_on_in_Å²": 2.7}, "notes_on_the_results": {"notes": ["At long range the share is 13.7%, the inverse of the electronic permittivity, which by perturbation theory in r²SCAN is 7.30, the mean of the principal values 7.09, 7.09 and 7.71.", "The share at short range was tuned on a Wannier function of the topmost isolated valence bands (33 per formula unit). Of the functions nearest to S, which make up 93% of the levels near the valence top, it had the highest mean level in a first trial. Its centre is at S, and its spread is 2.70 Å².", "In exact theory, taking an electron out of the highest filled level costs just that level's depth. A solid's bands are too spread out to show whether a hybrid obeys this, so it is asked of the function. In a cell of 77 atoms, with 0.21 eV added for the hole's periodic images, taking the electron out cost 0.10 eV more than the depth at a share of 25%, and 0.01 eV more than the depth at a share of 30%. A straight line through those gives the tuned share, 30.4%. An error of a tenth in the images' term would move that by 1.1 points.", "Band gap in the tuned hybrid, with spin–orbit coupling: 1.08 eV, direct, at Γ. Without the coupling the band gap is 1.11 eV. The change that the coupling makes was found on a coarser k-mesh."]}, "run_times": {"this_calculation": ["Our DFT code, r²SCAN DFPT permittivity and Born charges with their ground state (11 atoms, 200 k-points, 200-point k-mesh for the density and further k-points of its own for the field's response): 32 s on 16 vCPUs (AMD EPYC).", "pydefect, image-charge correction: 2 s on 4 vCPUs (Intel Xeon).", "Our DFT code, PBE-based global hybrid single point, 2 runs (11 atoms): 36 s (98 k-points) and 68 s (36 k-points) on 16 vCPUs.", "Our DFT code, PBE-based global hybrid single point with band energies, 2 runs (11 atoms, bands at 1 k-point): 36 s (36 k-points) and 55 s (98 k-points) on 16 vCPUs (AMD EPYC).", "Our DFT code, range-separated hybrid single point, 2 runs (11 atoms): 44 s (98 k-points) and 81 s (36 k-points) on 16 vCPUs.", "Our DFT code, r²SCAN+SOC single point with band energies (11 atoms, 98 k-points, with a search for the band edges over many further k-points): 8 s on 16 vCPUs (AMD EPYC).", "Our DFT code, PBE-based global hybrid+SOC single point with band energies (11 atoms, 36 k-points, bands at 1 k-point): 5.0 min on 16 vCPUs (Intel Xeon)."]}}